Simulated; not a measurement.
{"formula": "YTaON2", "space_group": "P1", "property": "electric field gradients and quadrupole couplings", "method": {"name": "r²SCAN", "program": "dft", "known_error": "In our tests on 74 crystals, 83 quadrupole couplings of various elements lay typically 10% from the measured ones, and within 25% four times in five, though small ones can be far off."}, "notes": ["The gradients are for atoms at rest. Vzz is the tensor's principal value of largest size. A coupling is the size of eQVzz/h, for the isotope's tabulated quadrupole moment Q (Stone, IAEA, INDC(NDS)-0833, 2021). A site's number counts its element's sites in the structure's order.", "Spin–orbit coupling is left out, which can move the gradients at and beside Ta. In our tests it moved some heavy elements' by next to nothing, and Bi's in Bi₂Se₃ by over half.", "The remaining notes are on the crystal's structure and ground state.", "The gap in r²SCAN is typically 20 to 30% too narrow, by our tests."], "caution": "Some of these results are doubtful; see the notes after them.", "structure": {"cell": {"a": 5.502, "b": 9.723, "c": 9.725, "alpha": 71.82, "beta": 90, "gamma": 90.01}, "sites": [["Y", "1a", 0, 0, 0], ["Y", "1a", 0.0026, 0.4986, 0.5035], ["Y", "1a", 0.4644, 0.2557, 0.7421], ["Y", "1a", 0.4731, 0.7609, 0.2452], ["Y", "1a", 0.4958, 0.0633, 0.437], ["Y", "1a", 0.506, 0.5645, 0.9366], ["Y", "1a", 0.9655, 0.3075, 0.1937], ["Y", "1a", 0.9724, 0.8047, 0.6988], ["Ta", "1a", 0.004, 0.4157, 0.8454], ["Ta", "1a", 0.0049, 0.6509, 0.0967], ["Ta", "1a", 0.4647, 0.1511, 0.0895], ["Ta", "1a", 0.4957, 0.4221, 0.334], ["Ta", "1a", 0.5031, 0.6578, 0.5873], ["Ta", "1a", 0.5025, 0.9076, 0.8532], ["Ta", "1a", 0.9617, 0.1513, 0.5873], ["Ta", "1a", 0.9949, 0.8968, 0.3596], ["O", "1a", 0.1743, 0.0446, 0.774], ["O", "1a", 0.2683, 0.2867, 0.5303], ["O", "1a", 0.3648, 0.2646, 0.2446], ["O", "1a", 0.3684, 0.7667, 0.7415], ["O", "1a", 0.6758, 0.3366, 0.9852], ["O", "1a", 0.7688, 0.093, 0.2254], ["O", "1a", 0.8665, 0.3007, 0.7064], ["O", "1a", 0.8666, 0.8097, 0.2005], ["N", "1a", 0.082, 0.0162, 0.4899], ["N", "1a", 0.0848, 0.5175, 0.9878], ["N", "1a", 0.1742, 0.536, 0.2758], ["N", "1a", 0.1738, 0.73, 0.4682], ["N", "1a", 0.1768, 0.2312, 0.9699], ["N", "1a", 0.2716, 0.7918, 0.0202], ["N", "1a", 0.2745, 0.9855, 0.2174], ["N", "1a", 0.2759, 0.4814, 0.7196], ["N", "1a", 0.5826, 0.5486, 0.4547], ["N", "1a", 0.5841, 0.0535, 0.9542], ["N", "1a", 0.6732, 0.838, 0.4714], ["N", "1a", 0.6737, 0.0322, 0.6683], ["N", "1a", 0.6754, 0.5311, 0.1677], ["N", "1a", 0.7739, 0.279, 0.4213], ["N", "1a", 0.773, 0.5824, 0.7276], ["N", "1a", 0.7748, 0.7826, 0.9206]], "relaxed_in": "r²SCAN", "starting_structure": "a calculated one from the Open Quantum Materials Database"}, "values": {"sites": {"Y1": {"Vzz_1e21_V_per_m2": -5.49, "asymmetry": 0.86}, "Y2": {"Vzz_1e21_V_per_m2": -5.3, "asymmetry": 0.22}, "Y3": {"Vzz_1e21_V_per_m2": -8.37, "asymmetry": 0.2}, "Y4": {"Vzz_1e21_V_per_m2": -6.43, "asymmetry": 0.32}, "Y5": {"Vzz_1e21_V_per_m2": -6.33, "asymmetry": 0.65}, "Y6": {"Vzz_1e21_V_per_m2": -4.47, "asymmetry": 0.6}, "Y7": {"Vzz_1e21_V_per_m2": -6.58, "asymmetry": 0.17}, "Y8": {"Vzz_1e21_V_per_m2": -8.34, "asymmetry": 0.4}, "Ta1": {"Vzz_1e21_V_per_m2": 13.7, "asymmetry": 0.79, "isotope": "181Ta", "quadrupole_coupling_size_MHz": 1049, "highest_NQR_line_MHz": 210}, "Ta2": {"Vzz_1e21_V_per_m2": 20.8, "asymmetry": 0.64, "isotope": "181Ta", "quadrupole_coupling_size_MHz": 1595, "highest_NQR_line_MHz": 327}, "Ta3": {"Vzz_1e21_V_per_m2": 13.5, "asymmetry": 0.45, "isotope": "181Ta", "quadrupole_coupling_size_MHz": 1035, "highest_NQR_line_MHz": 217}, "Ta4": {"Vzz_1e21_V_per_m2": -18.1, "asymmetry": 0.81, "isotope": "181Ta", "quadrupole_coupling_size_MHz": 1386, "highest_NQR_line_MHz": 276}, "Ta5": {"Vzz_1e21_V_per_m2": 16.8, "asymmetry": 0.78, "isotope": "181Ta", "quadrupole_coupling_size_MHz": 1290, "highest_NQR_line_MHz": 259}, "Ta6": {"Vzz_1e21_V_per_m2": 13.7, "asymmetry": 0.87, "isotope": "181Ta", "quadrupole_coupling_size_MHz": 1049, "highest_NQR_line_MHz": 206}, "Ta7": {"Vzz_1e21_V_per_m2": 9.51, "asymmetry": 0.67, "isotope": "181Ta", "quadrupole_coupling_size_MHz": 729, "highest_NQR_line_MHz": 149}, "Ta8": {"Vzz_1e21_V_per_m2": -19.5, "asymmetry": 0.56, "isotope": "181Ta", "quadrupole_coupling_size_MHz": 1493, "highest_NQR_line_MHz": 309}, "O1": {"Vzz_1e21_V_per_m2": -2.46, "asymmetry": 0.36, "isotope": "17O", "quadrupole_coupling_size_MHz": 1.52, "highest_NQR_line_MHz": 0.445}, "O2": {"Vzz_1e21_V_per_m2": -2.39, "asymmetry": 0.6, "isotope": "17O", "quadrupole_coupling_size_MHz": 1.48, "highest_NQR_line_MHz": 0.419}, "O3": {"Vzz_1e21_V_per_m2": 2.38, "asymmetry": 0.75, "isotope": "17O", "quadrupole_coupling_size_MHz": 1.48, "highest_NQR_line_MHz": 0.407}, "O4": {"Vzz_1e21_V_per_m2": 2.87, "asymmetry": 0.75, "isotope": "17O", "quadrupole_coupling_size_MHz": 1.78, "highest_NQR_line_MHz": 0.489}, "O5": {"Vzz_1e21_V_per_m2": -2.35, "asymmetry": 0.56, "isotope": "17O", "quadrupole_coupling_size_MHz": 1.46, "highest_NQR_line_MHz": 0.414}, "O6": {"Vzz_1e21_V_per_m2": -2.32, "asymmetry": 0.64, "isotope": "17O", "quadrupole_coupling_size_MHz": 1.43, "highest_NQR_line_MHz": 0.402}, "O7": {"Vzz_1e21_V_per_m2": 2.45, "asymmetry": 0.85, "isotope": "17O", "quadrupole_coupling_size_MHz": 1.52, "highest_NQR_line_MHz": 0.411}, "O8": {"Vzz_1e21_V_per_m2": 2.81, "asymmetry": 0.61, "isotope": "17O", "quadrupole_coupling_size_MHz": 1.74, "highest_NQR_line_MHz": 0.491}, "N1": {"Vzz_1e21_V_per_m2": -1.96, "asymmetry": 0.71, "Vzz_axis": "towards a neighbouring Ta", "isotope": "14N", "quadrupole_coupling_size_MHz": 0.967, "highest_NQR_line_MHz": 0.896}, "N2": {"Vzz_1e21_V_per_m2": -2.08, "asymmetry": 0.32, "Vzz_axis": "at 14° to its shortest bond (to Ta)", "isotope": "14N", "quadrupole_coupling_size_MHz": 1.03, "highest_NQR_line_MHz": 0.854}, "N3": {"Vzz_1e21_V_per_m2": 2.92, "asymmetry": 0.36, "Vzz_axis": "at 89° to its shortest bond (to Ta)", "isotope": "14N", "quadrupole_coupling_size_MHz": 1.45, "highest_NQR_line_MHz": 1.21}, "N4": {"Vzz_1e21_V_per_m2": 2.66, "asymmetry": 0.79, "Vzz_axis": "at 89° to its shortest bond (to Ta)", "isotope": "14N", "quadrupole_coupling_size_MHz": 1.31, "highest_NQR_line_MHz": 1.24}, "N5": {"Vzz_1e21_V_per_m2": 2.57, "asymmetry": 0.82, "Vzz_axis": "at 88° to its shortest bond (to Ta)", "isotope": "14N", "quadrupole_coupling_size_MHz": 1.27, "highest_NQR_line_MHz": 1.21}, "N6": {"Vzz_1e21_V_per_m2": -2.21, "asymmetry": 0.75, "Vzz_axis": "towards a neighbouring Ta", "isotope": "14N", "quadrupole_coupling_size_MHz": 1.09, "highest_NQR_line_MHz": 1.03}, "N7": {"Vzz_1e21_V_per_m2": -2.22, "asymmetry": 0.88, "Vzz_axis": "towards a neighbouring Ta", "isotope": "14N", "quadrupole_coupling_size_MHz": 1.1, "highest_NQR_line_MHz": 1.06}, "N8": {"Vzz_1e21_V_per_m2": -2.88, "asymmetry": 0.65, "Vzz_axis": "towards a neighbouring Ta", "isotope": "14N", "quadrupole_coupling_size_MHz": 1.43, "highest_NQR_line_MHz": 1.3}, "N9": {"Vzz_1e21_V_per_m2": -2.18, "asymmetry": 0.45, "Vzz_axis": "towards a neighbouring Ta", "isotope": "14N", "quadrupole_coupling_size_MHz": 1.08, "highest_NQR_line_MHz": 0.929}, "N10": {"Vzz_1e21_V_per_m2": -1.88, "asymmetry": 0.59, "Vzz_axis": "towards a neighbouring Ta", "isotope": "14N", "quadrupole_coupling_size_MHz": 0.93, "highest_NQR_line_MHz": 0.834}, "N11": {"Vzz_1e21_V_per_m2": 2.96, "asymmetry": 0.26, "Vzz_axis": "at 89° to its shortest bond (to Ta)", "isotope": "14N", "quadrupole_coupling_size_MHz": 1.46, "highest_NQR_line_MHz": 1.19}, "N12": {"Vzz_1e21_V_per_m2": 2.57, "asymmetry": 0.86, "Vzz_axis": "at 88° to its shortest bond (to Ta)", "isotope": "14N", "quadrupole_coupling_size_MHz": 1.27, "highest_NQR_line_MHz": 1.22}, "N13": {"Vzz_1e21_V_per_m2": 2.65, "asymmetry": 0.74, "Vzz_axis": "at 89° to its shortest bond (to Ta)", "isotope": "14N", "quadrupole_coupling_size_MHz": 1.31, "highest_NQR_line_MHz": 1.22}, "N14": {"Vzz_1e21_V_per_m2": -2.21, "asymmetry": 0.85, "Vzz_axis": "towards a neighbouring Ta", "isotope": "14N", "quadrupole_coupling_size_MHz": 1.09, "highest_NQR_line_MHz": 1.05}, "N15": {"Vzz_1e21_V_per_m2": -2.09, "asymmetry": 0.81, "Vzz_axis": "towards a neighbouring Ta", "isotope": "14N", "quadrupole_coupling_size_MHz": 1.03, "highest_NQR_line_MHz": 0.986}, "N16": {"Vzz_1e21_V_per_m2": -2.88, "asymmetry": 0.7, "Vzz_axis": "towards a neighbouring Ta", "isotope": "14N", "quadrupole_coupling_size_MHz": 1.42, "highest_NQR_line_MHz": 1.32}}}, "ground_state": {"method": "r²SCAN", "program": "dft", "energy_above_hull_meV_per_atom": 3, "magnetic_order": "none"}, "notes_on_the_results": {"notes": ["By Löwdin's projections, N11's p orbital along the axis of Vzz holds 1.37 electrons, and the two across it 1.46 each on average; N3's p orbital along the axis of Vzz holds 1.37 electrons, and the two across it 1.45 each on average; N8's p orbital along the axis of Vzz holds 1.47 electrons, and the two across it 1.39 each on average. These counts move charge from anions to cations, so they compare only between sites with like neighbours, and to about 0.03 electron. In our tests an imbalance of under 0.2 electron followed the gradient poorly.", "Where the asymmetry is near 1, Vzz's sign and axis say little."]}, "run_times": {"this_property": ["r²SCAN single point with electric field gradients (40 atoms, 84 k-points): 43 s on 16 vCPUs (AMD EPYC).", "r²SCAN single point (40 atoms, 84 k-points): 71 s on 16 vCPUs (AMD EPYC).", "Together these used 30 vCPU-minutes."]}}